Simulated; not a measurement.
{"material": "amorphous Si₉₃Sr₇ oxynitride with 67% N", "nominal_atomic_percent": {"N": 39.6, "O": 19.51, "Si": 38.03, "Sr": 2.86}, "how_its_cells_were_made": "The learned potential PET-MAD-S 1.6 cooled 6 melts of about 100 atoms (starting temperature 3700 to 4400 K) at 82 to 97 K/ps, with its pressure corrected to DFT's, to 45% of their starting temperature, and then to 300 K in a few ps. VASP, in r²SCAN+rVV10 without spin, then relaxed each glass's atoms and volume at 0 K. Springs kept the hot anions from pairing. So fast a quench leaves more disorder than a real glass has, and the composition may really crystallise or unmix.", "cell": "Number 1 of 6. One cell's values scatter about the glass's.", "atoms_in_the_cell": {"N": 40, "O": 19, "Si": 38, "Sr": 3}, "structure": {"method": "A learned potential's quench, last relaxed in r²SCAN+rVV10 by our DFT code.", "cubic_cell_side_angstrom": 10.407, "positions_angstrom": {"N": [[4.76, 1.07, 6.3], [0.76, 5.3, 5.44], [9.84, 4.25, 3.04], [1.33, 5.4, 8.02], [7.65, 7.73, 6.47], [4.46, 6.86, 3.9], [3.12, 8.1, 1.75], [5.94, 6.39, 1.46], [7.15, 0.09, 5.47], [4.87, 3.23, 2.14], [1.78, 7.52, 9.94], [9.62, 7.33, 8.81], [6.36, 0.71, 2.97], [3.42, 2.76, 10.29], [8.38, 5.03, 5.35], [6.6, 5.18, 3.3], [10.26, 10.08, 5.39], [9.36, 1.96, 1.14], [6.57, 1.17, 0.27], [6.85, 8.32, 3.72], [0.85, 1.83, 9.32], [4.27, 9.52, 4.0], [2.43, 10.19, 0.13], [1.94, 7.93, 4.53], [5.99, 4.21, 10.25], [1.21, 7.95, 6.95], [3.3, 6.21, 6.38], [7.43, 8.67, 10.28], [8.82, 1.73, 3.87], [3.46, 1.81, 4.1], [1.99, 3.42, 2.39], [2.55, 3.43, 7.0], [5.96, 5.46, 5.85], [7.54, 5.01, 7.9], [1.16, 6.14, 1.96], [6.77, 10.36, 8.13], [5.45, 8.9, 1.56], [8.63, 2.89, 9.35], [6.29, 2.83, 4.56], [7.43, 3.32, 1.74]], "O": [[3.99, 4.33, 4.54], [9.76, 6.89, 3.79], [9.14, 7.42, 1.36], [0.3, 4.13, 0.39], [3.31, 5.27, 0.93], [4.86, 9.5, 9.81], [5.79, 6.88, 9.33], [0.87, 2.42, 4.94], [7.97, 5.94, 10.31], [4.04, 5.04, 8.76], [2.52, 10.2, 5.85], [0.65, 8.78, 1.99], [4.97, 2.79, 8.09], [7.44, 2.32, 6.95], [9.84, 3.47, 7.1], [10.17, 9.62, 10.16], [3.12, 0.97, 8.3], [4.19, 0.69, 1.56], [0.95, 0.91, 3.15]], "Si": [[1.24, 9.15, 5.62], [0.86, 4.15, 6.81], [4.61, 3.65, 9.42], [10.19, 2.68, 10.17], [0.01, 7.31, 2.35], [3.8, 0.4, 5.01], [8.91, 2.89, 2.53], [3.91, 9.58, 0.9], [3.31, 3.66, 1.33], [7.2, 1.37, 4.28], [5.74, 9.51, 3.08], [1.73, 6.72, 5.78], [9.77, 5.34, 4.42], [7.32, 8.79, 5.29], [0.79, 7.0, 8.52], [6.26, 4.61, 1.66], [2.94, 5.03, 7.62], [6.46, 10.08, 9.71], [6.46, 0.95, 6.89], [2.45, 6.71, 0.96], [4.67, 3.03, 3.92], [0.7, 4.5, 1.92], [6.06, 7.7, 0.41], [8.33, 3.45, 7.78], [2.35, 1.35, 9.73], [5.56, 1.53, 1.65], [6.02, 6.78, 3.12], [8.7, 7.41, 10.17], [4.45, 5.76, 5.2], [3.7, 2.12, 7.29], [7.46, 6.04, 6.51], [1.14, 9.09, 0.34], [6.87, 4.45, 4.77], [10.33, 1.09, 4.49], [6.76, 5.5, 9.35], [1.88, 2.21, 3.6], [3.34, 8.09, 3.51], [7.79, 2.41, 0.31]], "Sr": [[3.7, 8.86, 7.86], [8.85, 9.99, 1.75], [9.26, 9.64, 7.87]]}}, "density": {"method": "The volume that VASP's r²SCAN+rVV10 gave after the learned potential's quench.", "known_error": "It was 4% from the measured density (root mean square) in 45 oxide glasses and dense films.", "g_per_cm3": 3.23}, "thermal_conductivity": {"method": "Calculated by the harmonic theory of Allen and Feldman, in r²SCAN+rVV10 without spin, by our plane-wave PAW DFT code. That relaxed the cell's atoms again at its volume, to 0.003 eV/Å, and found its force constants by perturbation theory, at 500 eV and Γ. They were interpolated to 4×4×4 wavevectors, with the long-ranged forces of the Born charges. A mode's diffusivity sums its couplings to the others by the heat flux, and we gave that sum's delta function a Gaussian's standard deviation of 1.7 meV, which is four spacings of the lower half of the modes. The modes have Bose–Einstein statistics, and the structure is frozen at every temperature. Anharmonicity, the long free paths of sound waves, any electrons' heat and a film's interfaces are left out.", "known_error": "It usually reads low, and it failed its check on films. For about 55 bulk oxide glasses at room temperature, it gave a median 0.8 of the measured value, and 0.65 to 1.1 for eight in ten. About a quarter of those were measured as diffusivities, which we multiplied by our own heat capacities. For 19 oxide and nitride films the median was 0.8 too, but that range was 0.5 to 1.6, and it predicted the changes between one laboratory's films no better than assuming none. In–Zn and In–Ga–Zn oxides read 0.45 to 0.75, and no oxide of Hf or Zr could be checked. Other temperatures are nearly unchecked, and the cold values can be much lower still, as Si₃N₄'s was at 100 K.", "at_300_k_w_per_m_k": 1.22, "along_x_y_and_z_at_300_k_w_per_m_k": [1.18, 1.26, 1.22], "by_temperature_w_per_m_k": {"100 K": 0.428, "150 K": 0.706, "200 K": 0.926, "250 K": 1.09, "300 K": 1.22, "400 K": 1.39, "500 K": 1.5, "600 K": 1.56}}, "dielectric_response": {"method": "Perturbation theory in r²SCAN+rVV10 by our DFT code, on a shifted 2×2×2 mesh, with the ions' part from the harmonic modes at Γ. One soft mode can dominate that part in a cell.", "known_error": "These weren't themselves checked against measurements. In 356 oxide cells both constants were a median 2% above those of a method in VASP, whose static constant erred by about 25% against measured oxides. That one was 1.6 to 1.8 times too high for five of nine films with much La or Zr, and only 0.4 to 0.6 of the four highest measured constants, those of Nb₂O₅, SrTa₂O₆, LaLuO₃ and a bismuth borate.", "electronic_dielectric_constant": 3.71, "static_dielectric_constant": 8.94, "mean_born_charges_e": {"N": -2.38, "O": -1.98, "Si": 3.29, "Sr": 2.58}}, "run_times": ["r²SCAN+rVV10 relaxation, perturbation theory with a field and Allen–Feldman sums in our DFT code (100 atoms): 425 s on 16 vCPUs (AMD EPYC)."]}